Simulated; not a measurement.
{"material": "Cu(001) on Sr-ended SrHfO₃(010) (orthorhombic perovskite structure)", "family": "metal films on oxides and halides", "design": {"metal": "Cu(001)", "substrate": "SrHfO3(010):Sr"}, "interface": "Cu(001) on Sr-ended SrHfO₃(010) (orthorhombic perovskite structure)", "metal_structure": "fcc", "model": "A clean film on a clean face, at 0 K. It is strained to a common cell with at least six of its atoms to a layer, and never to a smaller one or a multiple of that, even where the two lattices match, so it usually meets the face at many different sites. The work of adhesion is the work to part them, or twice the metal's surface energy if that is less. The contact angle follows from it by the Young–Dupré equation.", "method": "r²SCAN+rVV10 with PAW at 450 eV, in the DFT code. The learned potential PET-MAD searched for the face's reconstruction and the film's placing, and DFT relaxed the lowest that it found, with the ceramic's lower half held and the film's outer layers rigid. There is no dipole correction. Each material's crystal and surface energy, and an insulator's band edges, were calculated once beforehand, and aren't among this design's timed runs.", "check_against_measurements": {"summary": "The work of adhesion was compared with published wetting, mostly read at second hand (Harding 1970, Ogino 1973, Li 1992, Gladkikh 2015, and others). Nearly all is of liquid drops, whose works were divided by 0.78, the median ratio of the liquids' measured tensions to the calculated surface energies. On 46 pairs, changes were 0.73 J/m² off, against 0.84 for predicting none, but changes of substrate alone were no better than predicting none, and Fe, Co and Ni on silica came out about 1 J/m² too low. So the least change is supported only for a change of metal. A single contact angle, fitted to all pairs, does better, at 0.60. Pairs that reacted in the laboratory were left out, though some are allowed here, such as Ti on MgO. The angle was not scored, and the height and the barrier are unchecked. Three pairs that were found later, on Y₂O₃ and BaTiO₃, were missed by 0.4 to 0.6 J/m², and leave those figures nearly as they are. Only 16 of the listed crystals were compared, so the rest are unchecked, as are films of Sb, Bi and compounds.", "properties": {"work of adhesion": {"bar": "missed, with an error in a change of 0.73 J/m² where at most 0.45 was allowed, and 73% of signs right where 80% were needed", "least_change_taken_as_resolved": "0.8 J/m²"}}, "failed": {"a work of adhesion's change between two substrates": "an error in a change of 0.68 J/m², against a bar of 0.45 and 0.60 for predicting no change"}}, "warnings": ["This face's ending names its highest atoms, or an ionic crystal's highest cation, which needn't make up its whole outer plane."], "work_of_adhesion_J_per_m2": 0.95, "work_to_part_J_per_m2": 0.95, "work_to_part_before_sides_relax_J_per_m2": 1.4, "work_to_part_by_PET_MAD_J_per_m2": 0.67, "given_back_as_sides_relax_J_per_m2": {"film": 0.36, "ceramic": 0.09}, "contact_angle_degrees": 122, "metal_surface_energy_J_per_m2": 2.02, "ceramic_surface_energy_mean_of_both_faces_J_per_m2": 1.52, "first_layer_above_highest_ceramic_atom_angstrom": 2.32, "first_layer_to_nearest_ceramic_atom": {"Cu–Sr": {"least_angstrom": 2.86, "mean_angstrom": 3.1, "film_atoms": 21, "film_atoms_near_the_least": 15, "near_means_within_angstrom": 0.35}, "Cu–O": {"least_angstrom": 2.02, "mean_angstrom": 2.85, "film_atoms": 21, "film_atoms_near_the_least": 8, "near_means_within_angstrom": 0.35}, "Cu–Hf": {"least_angstrom": 4.05, "mean_angstrom": 4.66, "film_atoms": 21, "film_atoms_near_the_least": 8, "near_means_within_angstrom": 0.35}}, "in_the_top_angstrom_of_a_cell_of_the_bare_face": "2 O and 2 Sr", "area_angstrom2": 133.1, "film_principal_strains": [0.0545, -0.0523], "angle_as_laid_between_film_shortest_in_plane_bond_and_face_shortest_repeat_degrees": 26.7, "k_mesh": [5, 1, 1], "electron_barrier_with_HSE06_edges_eV": 2.45, "ceramic_HSE06_gap_on_its_mesh_eV": 5.88, "barrier_range_over_the_middle_atoms_eV": 0.72, "barrier_definition": "The bulk's HSE06 conduction edge, lined up on the electrostatic potential at the slab's middle atoms, less the slab's r²SCAN+rVV10 Fermi level. The range is the span of those atoms' line-ups. That span is between single sites of a thin, relaxed slab, and isn't the mean's error. In 173 test designs the innermost atoms alone moved the mean by at most about 0.25 eV.", "bulk_HSE06_and_r2SCAN_edges_seconds_on_16_CPUs": 79, "crystals": ["SrHfO₃ is indexed in Pnma, with a = 5.781 Å, b = 8.139 Å, c = 5.754 Å, as DFT relaxed it. It started from the Materials Project's entry mp-3378, which PET-MAD relaxed first."], "structure_relaxed_by_PET_MAD": {"cell_angstrom": [[5.754, 0.0, 0.0], [0.0, 23.124, 0.0], [0.0, 0.0, 25.155]], "elements": ["Sr", "Sr", "Sr", "Sr", "Sr", "Sr", "Sr", "Sr", "O", "O", "O", "O", "O", "O", "O", "O", "O", "O", "O", "O", "O", "O", "O", "O", "Hf", "Hf", "Hf", "Hf", "Hf", "Hf", "Hf", "Hf", "O", "O", "O", "O", "O", "O", "O", "O", "Sr", "Sr", "Sr", "Sr", "Sr", "Sr", "Sr", "Sr", "O", "O", "O", "O", "O", "O", "O", "O", "O", "O", "O", "O", "O", "O", "O", "O", "Hf", "Hf", "Hf", "Hf", "Hf", "Hf", "Hf", "Hf", "O", "O", "O", "O", "O", "O", "O", "O", "Cu", "Cu", "Cu", "Cu", "Cu", "Cu", "Cu", "Cu", "Cu", "Cu", "Cu", "Cu", "Cu", "Cu", "Cu", "Cu", "Cu", "Cu", "Cu", "Cu", "Cu", "Cu", "Cu", "Cu", "Cu", "Cu", "Cu", "Cu", "Cu", "Cu", "Cu", "Cu", "Cu", "Cu", "Cu", "Cu", "Cu", "Cu", "Cu", "Cu", "Cu", "Cu", "Cu", "Cu", "Cu", "Cu", "Cu", "Cu", "Cu", "Cu", "Cu", "Cu", "Cu", "Cu", "Cu", "Cu", "Cu", "Cu", "Cu", "Cu", "Cu", "Cu", "Cu", "Cu", "Cu", "Cu", "Cu", "Cu", "Cu", "Cu", "Cu", "Cu", "Cu", "Cu", "Cu", "Cu", "Cu", "Cu", "Cu", "Cu", "Cu", "Cu", "Cu", "Cu"], "positions_angstrom": [[5.692, 17.366, 11.639], [5.784, 0.087, 11.617], [5.724, 5.849, 11.646], [5.702, 11.575, 11.662], [2.923, 20.425, 11.653], [2.902, 3.032, 11.657], [2.851, 8.777, 11.625], [2.974, 14.511, 11.647], [5.438, 20.39, 11.838], [5.38, 2.902, 11.828], [5.306, 8.639, 11.826], [5.573, 14.679, 11.858], [3.323, 23.024, 11.824], [3.255, 5.629, 11.825], [3.188, 11.339, 11.833], [3.041, 17.024, 11.857], [1.607, 18.951, 10.09], [1.607, 1.595, 10.066], [1.558, 7.347, 10.064], [1.587, 13.147, 10.068], [1.322, 21.828, 10.009], [1.279, 4.482, 10.022], [1.253, 10.254, 10.022], [1.205, 16.113, 9.881], [2.906, 0.002, 9.803], [2.871, 5.76, 9.802], [2.857, 11.536, 9.812], [2.845, 17.319, 9.822], [0.016, 20.236, 9.823], [0.0, 2.884, 9.806], [-0.031, 8.648, 9.81], [0.018, 14.466, 9.817], [4.49, 18.593, 9.645], [4.511, 1.263, 9.503], [4.463, 7.044, 9.506], [4.475, 12.834, 9.656], [4.16, 21.501, 9.473], [4.143, 4.153, 9.487], [4.133, 9.941, 9.47], [4.108, 15.689, 9.515], [2.909, 20.082, 7.725], [2.909, 2.738, 7.725], [2.909, 8.519, 7.725], [2.909, 14.3, 7.725], [5.721, 22.972, 7.725], [5.721, 5.629, 7.725], [5.721, 11.41, 7.725], [5.721, 17.191, 7.725], [2.471, 17.43, 7.725], [2.471, 0.087, 7.725], [2.471, 5.868, 7.725], [2.471, 11.649, 7.725], [0.405, 20.32, 7.725], [0.405, 2.977, 7.725], [0.405, 8.758, 7.725], [0.405, 14.539, 7.725], [4.238, 21.601, 6.043], [4.238, 4.258, 6.043], [4.238, 10.039, 6.043], [4.238, 15.82, 6.043], [4.392, 18.711, 6.042], [4.392, 1.368, 6.042], [4.392, 7.149, 6.042], [4.392, 12.93, 6.042], [0.056, 20.21, 5.801], [0.056, 2.867, 5.801], [0.056, 8.648, 5.801], [0.056, 14.429, 5.801], [2.821, 23.101, 5.801], [2.821, 5.758, 5.801], [2.821, 11.539, 5.801], [2.821, 17.32, 5.801], [1.328, 21.782, 5.5], [1.328, 4.439, 5.5], [1.328, 10.22, 5.5], [1.328, 16.001, 5.5], [1.549, 18.892, 5.503], [1.549, 1.549, 5.503], [1.549, 7.33, 5.503], [1.549, 13.111, 5.503], [8.487, 25.263, 14.446], [6.38, 23.976, 14.423], [9.576, 23.126, 13.913], [9.226, 28.764, 13.882], [7.19, 27.417, 14.372], [10.926, 26.064, 13.872], [7.997, 30.832, 14.394], [11.64, 29.541, 14.484], [8.915, 34.225, 13.864], [6.769, 33.056, 14.333], [10.559, 31.68, 13.924], [9.66, 37.266, 14.449], [7.494, 36.186, 14.388], [11.082, 35.166, 14.498], [8.288, 39.856, 13.856], [6.075, 38.19, 13.861], [9.078, 42.758, 14.461], [6.873, 41.838, 14.374], [10.502, 40.66, 14.448], [7.616, 44.884, 14.353], [11.194, 43.834, 13.84], [10.325, 24.634, 15.958], [8.145, 23.508, 16.077], [5.917, 22.33, 16.022], [11.152, 27.869, 16.033], [9.003, 26.94, 16.007], [6.739, 25.758, 16.081], [9.817, 30.205, 15.963], [7.668, 29.062, 16.084], [10.645, 33.372, 15.986], [8.487, 32.484, 16.001], [6.264, 31.314, 16.077], [11.486, 36.882, 16.081], [9.267, 35.571, 16.077], [7.074, 34.573, 16.138], [10.088, 38.971, 16.076], [7.882, 37.999, 15.934], [10.887, 42.386, 16.068], [8.68, 41.071, 16.079], [6.53, 39.983, 15.929], [9.516, 44.565, 15.966], [7.35, 43.367, 16.153], [8.575, 25.208, 17.875], [6.383, 24.107, 17.875], [9.945, 23.006, 17.875], [9.397, 28.511, 17.875], [7.205, 27.41, 17.875], [10.767, 26.309, 17.875], [8.027, 30.714, 17.875], [11.589, 29.612, 17.875], [8.849, 34.017, 17.875], [6.657, 32.916, 17.875], [10.219, 31.815, 17.875], [9.671, 37.321, 17.875], [7.479, 36.22, 17.875], [11.041, 35.118, 17.875], [8.301, 39.523, 17.875], [6.109, 38.422, 17.875], [9.123, 42.826, 17.875], [6.931, 41.725, 17.875], [10.493, 40.624, 17.875], [7.753, 45.029, 17.875], [11.315, 43.928, 17.875], [10.356, 24.657, 19.655], [8.164, 23.556, 19.655], [5.972, 22.455, 19.655], [11.178, 27.961, 19.655], [8.986, 26.86, 19.655], [6.794, 25.758, 19.655], [9.808, 30.163, 19.655], [7.616, 29.062, 19.655], [10.63, 33.467, 19.655], [8.438, 32.365, 19.655], [6.246, 31.264, 19.655], [11.452, 36.77, 19.655], [9.26, 35.669, 19.655], [7.068, 34.568, 19.655], [10.082, 38.972, 19.655], [7.89, 37.871, 19.655], [10.904, 42.276, 19.655], [8.712, 41.175, 19.655], [6.52, 40.074, 19.655], [9.534, 44.478, 19.655], [7.342, 43.377, 19.655]]}, "structure_relaxed_by_DFT": {"cell_angstrom": [[5.754, 0.0, 0.0], [0.0, 23.124, 0.0], [0.0, 0.0, 25.155]], "elements": ["Sr", "Sr", "Sr", "Sr", "Sr", "Sr", "Sr", "Sr", "O", "O", "O", "O", "O", "O", "O", "O", "O", "O", "O", "O", "O", "O", "O", "O", "Hf", "Hf", "Hf", "Hf", "Hf", "Hf", "Hf", "Hf", "O", "O", "O", "O", "O", "O", "O", "O", "Sr", "Sr", "Sr", "Sr", "Sr", "Sr", "Sr", "Sr", "O", "O", "O", "O", "O", "O", "O", "O", "O", "O", "O", "O", "O", "O", "O", "O", "Hf", "Hf", "Hf", "Hf", "Hf", "Hf", "Hf", "Hf", "O", "O", "O", "O", "O", "O", "O", "O", "Cu", "Cu", "Cu", "Cu", "Cu", "Cu", "Cu", "Cu", "Cu", "Cu", "Cu", "Cu", "Cu", "Cu", "Cu", "Cu", "Cu", "Cu", "Cu", "Cu", "Cu", "Cu", "Cu", "Cu", "Cu", "Cu", "Cu", "Cu", "Cu", "Cu", "Cu", "Cu", "Cu", "Cu", "Cu", "Cu", "Cu", "Cu", "Cu", "Cu", "Cu", "Cu", "Cu", "Cu", "Cu", "Cu", "Cu", "Cu", "Cu", "Cu", "Cu", "Cu", "Cu", "Cu", "Cu", "Cu", "Cu", "Cu", "Cu", "Cu", "Cu", "Cu", "Cu", "Cu", "Cu", "Cu", "Cu", "Cu", "Cu", "Cu", "Cu", "Cu", "Cu", "Cu", "Cu", "Cu", "Cu", "Cu", "Cu", "Cu", "Cu", "Cu", "Cu", "Cu"], "positions_angstrom": [[5.698, 17.356, 11.616], [5.786, 0.078, 11.604], [5.72, 5.854, 11.622], [5.689, 11.576, 11.646], [2.94, 20.424, 11.633], [2.903, 3.044, 11.629], [2.846, 8.791, 11.613], [2.968, 14.524, 11.628], [5.438, 20.43, 11.828], [5.372, 2.932, 11.819], [5.296, 8.666, 11.815], [5.563, 14.717, 11.85], [3.333, 23.002, 11.814], [3.264, 5.618, 11.814], [3.189, 11.328, 11.82], [3.046, 17.013, 11.846], [1.605, 18.953, 10.094], [1.606, 1.597, 10.067], [1.56, 7.356, 10.063], [1.579, 13.149, 10.07], [1.325, 21.834, 9.993], [1.281, 4.488, 10.01], [1.249, 10.263, 10.011], [1.215, 16.111, 9.872], [2.91, 0.005, 9.798], [2.872, 5.768, 9.795], [2.854, 11.541, 9.803], [2.848, 17.323, 9.815], [0.021, 20.246, 9.817], [0.002, 2.891, 9.801], [-0.033, 8.658, 9.805], [0.018, 14.473, 9.812], [4.482, 18.609, 9.653], [4.506, 1.274, 9.511], [4.46, 7.053, 9.511], [4.462, 12.85, 9.661], [4.167, 21.509, 9.464], [4.147, 4.161, 9.481], [4.135, 9.95, 9.465], [4.116, 15.702, 9.507], [2.909, 20.082, 7.725], [2.909, 2.738, 7.725], [2.909, 8.519, 7.725], [2.909, 14.3, 7.725], [5.721, 22.972, 7.725], [5.721, 5.629, 7.725], [5.721, 11.41, 7.725], [5.721, 17.191, 7.725], [2.471, 17.43, 7.725], [2.471, 0.087, 7.725], [2.471, 5.868, 7.725], [2.471, 11.649, 7.725], [0.405, 20.32, 7.725], [0.405, 2.977, 7.725], [0.405, 8.758, 7.725], [0.405, 14.539, 7.725], [4.238, 21.601, 6.043], [4.238, 4.258, 6.043], [4.238, 10.039, 6.043], [4.238, 15.82, 6.043], [4.392, 18.711, 6.042], [4.392, 1.368, 6.042], [4.392, 7.149, 6.042], [4.392, 12.93, 6.042], [0.056, 20.21, 5.801], [0.056, 2.867, 5.801], [0.056, 8.648, 5.801], [0.056, 14.429, 5.801], [2.821, 23.101, 5.801], [2.821, 5.758, 5.801], [2.821, 11.539, 5.801], [2.821, 17.32, 5.801], [1.328, 21.782, 5.5], [1.328, 4.439, 5.5], [1.328, 10.22, 5.5], [1.328, 16.001, 5.5], [1.549, 18.892, 5.503], [1.549, 1.549, 5.503], [1.549, 7.33, 5.503], [1.549, 13.111, 5.503], [8.488, 25.251, 14.382], [6.381, 24.007, 14.366], [9.609, 23.117, 13.91], [9.246, 28.734, 13.869], [7.196, 27.412, 14.307], [10.917, 26.086, 13.852], [8.016, 30.804, 14.34], [11.665, 29.556, 14.413], [8.883, 34.272, 13.849], [6.771, 33.01, 14.277], [10.528, 31.675, 13.92], [9.671, 37.226, 14.385], [7.477, 36.213, 14.327], [11.096, 35.145, 14.451], [8.284, 39.841, 13.842], [6.071, 38.235, 13.869], [9.057, 42.766, 14.412], [6.874, 41.814, 14.319], [10.488, 40.687, 14.38], [7.616, 44.92, 14.293], [11.215, 43.797, 13.835], [10.322, 24.644, 15.902], [8.141, 23.51, 16.016], [5.899, 22.358, 15.944], [11.146, 27.882, 15.945], [9.007, 26.925, 15.933], [6.745, 25.768, 16.015], [9.83, 30.18, 15.908], [7.665, 29.048, 16.018], [10.649, 33.377, 15.93], [8.501, 32.454, 15.934], [6.27, 31.307, 16.016], [11.485, 36.865, 16.023], [9.271, 35.579, 16.018], [7.092, 34.557, 16.047], [10.086, 38.967, 15.975], [7.884, 38.004, 15.859], [10.877, 42.375, 16.005], [8.676, 41.082, 16.021], [6.518, 39.986, 15.866], [9.51, 44.551, 15.909], [7.327, 43.382, 16.065], [8.574, 25.207, 17.786], [6.382, 24.106, 17.786], [9.944, 23.005, 17.786], [9.396, 28.51, 17.786], [7.204, 27.409, 17.786], [10.766, 26.308, 17.786], [8.026, 30.713, 17.786], [11.588, 29.612, 17.786], [8.848, 34.016, 17.786], [6.656, 32.915, 17.786], [10.218, 31.814, 17.786], [9.67, 37.32, 17.786], [7.478, 36.218, 17.786], [11.04, 35.117, 17.786], [8.3, 39.522, 17.786], [6.108, 38.421, 17.786], [9.122, 42.825, 17.786], [6.93, 41.724, 17.786], [10.492, 40.623, 17.786], [7.752, 45.028, 17.786], [11.314, 43.926, 17.786], [10.355, 24.656, 19.566], [8.163, 23.555, 19.566], [5.971, 22.454, 19.566], [11.177, 27.96, 19.566], [8.985, 26.859, 19.566], [6.793, 25.758, 19.566], [9.807, 30.162, 19.566], [7.615, 29.061, 19.566], [10.629, 33.466, 19.566], [8.437, 32.364, 19.566], [6.245, 31.263, 19.566], [11.451, 36.769, 19.566], [9.259, 35.668, 19.566], [7.067, 34.567, 19.566], [10.081, 38.971, 19.566], [7.889, 37.87, 19.566], [10.903, 42.275, 19.566], [8.711, 41.174, 19.566], [6.519, 40.072, 19.566], [9.533, 44.477, 19.566], [7.341, 43.376, 19.566]]}, "run_times": ["search of a film's placings with PET-MAD (164 atoms): 235 s on 16 vCPUs (AMD EPYC).", "r²SCAN+rVV10 relaxation of a slab, 5 runs (80 to 164 atoms): 60 to 1,350 s each on 16 vCPUs (AMD EPYC, Intel Xeon).", "r²SCAN+rVV10 levels of a slab (164 atoms): 176 s on 16 vCPUs (Intel Xeon)."]}